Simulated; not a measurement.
{"formula": "CsIn2NpCl6", "space_group": "R3", "property": "band gap", "method": {"name": "HSE06, without phonons or spin–orbit coupling", "program": "dft", "known_error": "We have no test on such magnets, and in our tests on four magnetic dioxides of actinides HSE06 missed the measured gap by 0.3 eV on average."}, "notes": ["The least direct gap is taken within one spin.", "Spin–orbit coupling, which is left out, splits a partly filled f shell, and may change this gap markedly.", "Coordinates of k are in the reciprocal axes of the conventional cell.", "The remaining notes are on the crystal's structure and ground state.", "A partly filled 5f shell has several states in r²SCAN, and a calculation can end in one that is up to 0.1 eV per atom above the lowest, with another gap and another ranking of the magnetic orders.", "The ground state's moments on neptunium are the spins alone, without the orbital moments that spin–orbit coupling brings. The real moments on neptunium, and their order, may be quite different, or they may vanish.", "r²SCAN puts the filled 5f levels of neptunium too high and the empty ones too low, so the real gap may be much wider than r²SCAN's, as it was by 1.5 to 2 eV in our tests of three dioxides.", "r²SCAN+rVV10 can choose the wrong magnetic order, or give one to a crystal that really has none."], "caution": "The crystal's structure or ground state is in some doubt; see the notes after the results.", "values": {"band_gap_eV": 3.61, "gap_type": "indirect", "valence_top_at": "zone-boundary point k = (0, 0, 1.5)", "conduction_bottom_at": "zone-boundary point k = (0, 0.5, 1)", "least_direct_gap_eV": 3.66, "least_direct_gap_at": "zone-boundary point k = (0, 0.5, 1)", "band_gap_with_spin_orbit_eV": null}, "structure": {"cell": {"a": 8.076, "c": 17.9}, "sites": [["Cs", "3a", 0, 0, 0], ["In", "3a", 0, 0, 0.2464], ["In", "3a", 0, 0, 0.7661], ["Np", "3a", 0, 0, 0.5409], ["Cl", "9b", 0.0771, 0.3422, 0.1356], ["Cl", "9b", 0.1065, 0.7073, 0.3152]], "relaxed_in": "r²SCAN+rVV10", "starting_structure": "a calculated one from the Alexandria database"}, "ground_state": {"method": "r²SCAN+rVV10", "program": "dft", "energy_above_hull_meV_per_atom": 101, "band_gap_eV": 1.92, "band_gap_with_spin_orbit_eV": 1.85, "magnetic_order": "ferromagnetic", "kind_of_order_is_decided_in_this_method": false}, "notes_on_the_results": {"notes": ["Both edges belong to the majority spin.", "HSE06 with spin–orbit coupling isn't set up here for magnets. The change that the coupling makes in r²SCAN+rVV10 would leave a gap of 3.54 eV, but what it does to this partly filled shell there needn't hold in HSE06.", "The remaining notes are on the crystal's structure and ground state.", "The crystal's relaxation moved far from the starting structure.", "The magnetic order is undecided, since the lowest states are too close to rank with confidence. The spins lie 7.6 Å or more apart and hardly couple, so they would be paramagnetic at all but the lowest temperatures."]}, "run_times": {"this_property": ["HSE06 single point with band energies, 2 runs (10 atoms, 3×3×3 k-mesh, bands at 5 k-points, spin-polarised): 5.1 to 6.5 min each on 16 vCPUs (Intel Xeon).", "PBEsol+U single point, 2 runs (10 atoms, 2×2×2 k-mesh, spin-polarised): 13 s to 1.8 min each on 4 vCPUs (Intel Xeon).", "PBEsol+U search for the lowest filling of the orbitals (10 atoms, 2×2×2 k-mesh, spin-polarised, light settings): 1.9 min on 4 vCPUs (Intel Xeon).", "Together these used 3.4 vCPU-hours."]}}